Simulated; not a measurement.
{"formula": "Hg3ZrSe2Br6", "space_group": "P2_1/c", "property": "Bader charges", "method": {"name": "r²SCAN+rVV10, with Bader's analysis of the density", "program": "our DFT code", "known_error": "In our tests on over 100 crystals, our DFT code's and VASP's mean charges of an element differed by 0.01 e in the median, and by about 0.3 e at most, in perchlorates, where our DFT code's match a calculation with all the electrons."}, "notes": ["A Bader charge is not an oxidation state: in a salt it's usually smaller, and in an alloy it also counts how the atoms share the space.", "Our own script averages the atoms' charges, and gives any maximum of the density on a bond between two like atoms of a non-metal or metalloid to those atoms.", "The values leave out spin–orbit coupling.", "The remaining notes are on the crystal's structure and ground state.", "The gap of a halide in r²SCAN+rVV10 is typically 25 to 35% too narrow, by our tests."], "values": {"mean_charges_e": {"Hg": 0.54, "Zr": 2.27, "Se": -0.15, "Br": -0.6}, "mean_basin_volumes_Å3": {"Hg": 24.7, "Zr": 12.7, "Se": 28.3, "Br": 35.3}}, "structure": {"cell": {"a": 6.949, "b": 7.567, "c": 13.576, "beta": 92.65}, "sites": [["Hg", "2a", 0, 0, 0], ["Hg", "4e", 0.0067, 0.1931, 0.2645], ["Zr", "2d", 0.5, 0, 0.5], ["Se", "4e", 0.1702, 0.5451, 0.6687], ["Br", "4e", 0.1724, 0.6456, 0.9378], ["Br", "4e", 0.3557, 0.0547, 0.6729], ["Br", "4e", 0.3688, 0.1953, 0.9342]], "relaxed_in": "r²SCAN+rVV10", "starting_structure": "a measured one from the Crystallography Open Database"}, "ground_state": {"method": "r²SCAN+rVV10", "program": "our DFT code", "energy_above_hull_meV_per_atom": 0, "magnetic_order": "none"}, "run_times": {"this_property": ["Our DFT code, r²SCAN+rVV10 single point with Bader charges (24 atoms, 75 k-points): 30 s on 16 vCPUs (AMD EPYC)."]}}